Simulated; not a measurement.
{"formula": "RbSmO2", "space_group": "R-3m", "property": "point defect", "of": {"defect": "interstitial Rb"}, "method": {"name": "DD-RSH-CAM supercell at one k-point, with the atoms held where r²SCAN left them after a search in PBEsol, and corrected for its size", "program": "VASP 6.6.1, with our DFT code for the band gap and the permittivities, and pydefect 0.10.1 for the correction"}, "notes": ["Charges from +1 to −1 were calculated, in a supercell of 48 atoms whose images lie 9.9 Å apart. There, at one mean-value k-point, away from Γ, VASP relaxed six defect structures with PBEsol, and then, with r²SCAN, the best at each charge that the defect held. A relaxation stops, often at its first step in the second functional, once it is predicted to gain under 4 meV more in the first or 8 meV in the second, and that gain is counted. One that runs out of steps may have up to 50 meV left. The size correction (after Kumagai and Oba) uses a static permittivity of 10.3 to 19.0 by axis.", "VASP then ran DD-RSH-CAM on two of the defect's structures and on the perfect cell, with the atoms held. Those are the states that were stable in r²SCAN or might become so, and the hybrid hasn't tested any other charge. The valence-band top is the perfect cell's highest level, moved by r²SCAN's step from its k-point to the true top, and the gap of 6.5 eV is DD-RSH-CAM's by our DFT code. The 4f electrons of Sm are held in the core, so any band edge, level or trapping that they would bring is left out. DD-RSH-CAM's share of exact exchange falls from 100% at short range to 28% at long range, which is the inverse of the crystal's electronic permittivity, and is half way between at 0.4 Å.", "Only its likeliest places were calculated, so a lower one may have been missed.", "The remaining notes are on the crystal's structure and ground state.", "Sm is calculated as trivalent, with its 4f electrons held in the core, so their moment and levels are left out. Its PAW file is pslibrary's, regenerated with an added f projector that was set by agreement with VASP.", "Sm's empty 4f level may really lie below the conduction band, and narrow the gap.", "The gap in r²SCAN is usually too narrow, unless a real 4f level lies inside it."], "caution": "Some of these results are doubtful; see the notes after them.", "structure": {"cell": {"a": 3.582, "c": 19.619}, "sites": [["Rb", "3a", 0, 0, 0], ["Sm", "3b", 0, 0, 0.5], ["O", "6c", 0, 0, 0.2267]], "relaxed_in": "r²SCAN", "starting_structure": "a measured one from the Crystallography Open Database"}, "values": {"stable_charges": null, "transition_levels": null}, "ground_state": {"method": "r²SCAN", "program": "our DFT code", "energy_above_hull_meV_per_atom": 0, "magnetic_order_without_4f_moments": "none"}, "notes_on_the_results": {"notes": ["Its levels in DD-RSH-CAM aren't settled, since at a charge of 0 a carrier has a wide orbital, which in so small a cell gains up to 0.5 eV too much by exchange with itself.", "Counting from the valence-band top, the study from r²SCAN's energies, in HSE06's gap of 4.9 eV, has (+1/0) at 4.66 eV. That puts (+1/0) 0.27 eV below HSE06's conduction-band bottom. That study's energy at a charge of 0 isn't plain r²SCAN's, whose self-interaction tends to spread a carrier. The trapped electron's energy is taken from its orbital, as calculated in the same structure without that carrier. Not all of that study's levels are settled.", "These further numbers aren't settled. By DD-RSH-CAM's own states, at +1 and 0, (+1/0) lies 0.53 eV below the conduction-band bottom. The energy of so spread an electron depends on the cell. At its one k-point, the perfect crystal's lowest empty level lies 0.28 eV above the conduction-band bottom, and the electron gains up to 0.52 eV by exchange with itself.", "Another form of this crystal is 1 meV per atom lower, so this one may be unstable to a distortion that this supercell can't hold."], "on_the_method": {"known_error": "This sort of defect wasn't checked systematically, but donors' levels deeper than 0.1 eV were 0.4 eV from measured ones on average, and anion vacancies' 0.2 eV."}}, "run_times": {"this_property": ["Our DFT code, r²SCAN DFPT permittivity and Born charges with their ground state (4 atoms, 196 k-points, 256-point k-mesh for the field's response in a reduced basis, 672-point k-mesh for the sum of the electric susceptibility): 92 s on 4 vCPUs (AMD EPYC).", "Our DFT code, RPA@r²SCAN dielectric matrix at one q-point with its ground state (4 atoms, 16 k-points, 652 empty bands, 150 eV screening cutoff): 8 s on 4 vCPUs (Intel Xeon).", "Our DFT code, DD-RSH-CAM single point (4 atoms, 81 k-points): 13 s on 16 vCPUs (Intel Xeon).", "Our DFT code, DD-RSH-CAM's screened stand-in single point with band energies (4 atoms, 81 k-points, bands at 3 k-points): 20 s on 16 vCPUs (Intel Xeon).", "Our DFT code, r²SCAN single point (4 atoms, 196 k-points): 5 s on 4 vCPUs (Intel Xeon).", "Our DFT code, HSE06 single point with band energies (4 atoms, 81 k-points, bands at 3 k-points): 22 s on 16 vCPUs (Intel Xeon).", "Our DFT code, r²SCAN single point with band energies (4 atoms, 256 k-points, bands at 4 k-points): 4 s on 4 vCPUs (Intel Xeon).", "Our DFT code, r²SCAN DFPT Γ-point phonons, permittivity and Born charges with their ground state (4 atoms, 196 k-points, 256-point k-mesh for the field's response in a reduced basis, 672-point k-mesh for the sum of the electric susceptibility): 3.6 min on 4 vCPUs (Intel Xeon).", "pydefect, finite-size charge corrections, 10 runs: 2 s each on 4 vCPUs (Intel Xeon), summing to 20 s.", "Its runs, timed or not, include those on the perfect crystal, and the semilocal search for the defect's structures."]}}